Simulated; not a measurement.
{"formula": "ThPtSn", "space_group": "F-43m", "property": "phonon spectrum", "method": {"name": "harmonic phonons by finite displacements in r²SCAN", "program": "The DFT code for the forces and phonopy 4.13 for the interpolation, with our own scripts for the force constants and sums", "known_error": "In our tests of r²SCAN on insulators without moments, the highest optical frequency at Γ, without any longitudinal shift, was typically 1.3% from the measured one (91 crystals) and the entropy at 298 K 1.2% (62), with nine in ten within about 6 and 4%, but one soft polar mode was 30% too low."}, "notes": ["The force constants are from frozen waves at 6 distinct wavevectors, on a superlattice that is at least 13 Å across.", "The LO–TO splitting is from Born charges and ε∞ found by perturbation theory with r²SCAN.", "The optical frequencies at Γ are without the shift of the longitudinal modes.", "The sums over the modes are given whether or not the crystal survives to each temperature, and leave out anharmonicity and thermal expansion.", "An instability between the calculated wavevectors could be missed, as could a weak one to a uniform strain.", "The Debye temperature is that of a Debye spectrum with the same mean frequency, and can lie far from the usual one, which rests on the sound waves.", "The dispersion's lines are in the reciprocal axes of the conventional cell, and run from Γ up to the wave that doubles the primitive cell. A point with * is interpolated, which is least sure for the lowest branches, and can make a real mode imaginary. At ζ = 0 the longitudinal modes have their shift for that direction.", "The vibrations are calculated without spin–orbit coupling, which can shift them with such heavy atoms.", "The remaining notes are on the crystal's structure and ground state.", "In an intermetallic compound, boride, carbide or silicide of a transition metal, the gap in r²SCAN can be too wide as well as too narrow.", "With spin–orbit coupling a gap in r²SCAN is usually too narrow, so it needn't be nearer the real one than the gap without."], "structure": {"cell": {"a": 6.797}, "sites": [["Th", "4a", 0, 0, 0], ["Pt", "4c", 0.25, 0.25, 0.25], ["Sn", "4b", 0.5, 0.5, 0.5]], "relaxed_in": "r²SCAN", "starting_structure": "a calculated one from the Materials Project"}, "values": {"has_imaginary_modes": false, "highest_frequency_cm-1": 160, "optical_frequencies_at_gamma_cm-1": [108, 108, 108, 142, 142, 142], "highest_longitudinal_frequency_at_gamma_cm-1": 143, "frequencies_at_zone_boundary_cm-1": {"L": [60, 60, 91, 119, 119, 123, 127, 127, 143], "X": [62, 62, 76, 92, 92, 96, 150, 150, 160]}, "dispersion_cm-1": {"(ζ, 0, 0)": {"ζ = 0": [0, 0, 0, 108, 108, 114, 142, 142, 143], "ζ = 1/4*": [21, 21, 48, 107, 107, 119, 136, 143, 143], "ζ = 1/2": [40, 40, 78, 103, 103, 118, 134, 146, 146], "ζ = 3/4*": [55, 55, 84, 97, 97, 99, 149, 149, 152], "ζ = 1": [62, 62, 76, 92, 92, 96, 150, 150, 160]}, "(ζ, ζ, 0)": {"ζ = 0": [0, 0, 0, 108, 108, 114, 142, 142, 143], "ζ = 1/4*": [31, 36, 62, 105, 113, 117, 136, 139, 145], "ζ = 1/2": [56, 59, 89, 93, 118, 126, 128, 132, 152], "ζ = 3/4*": [64, 65, 79, 93, 100, 105, 143, 145, 159], "ζ = 1": [62, 62, 76, 92, 92, 96, 150, 150, 160]}, "(ζ, ζ, ζ)": {"ζ = 0": [0, 0, 0, 108, 108, 114, 142, 142, 143], "ζ = 1/8*": [22, 22, 40, 109, 109, 114, 141, 141, 143], "ζ = 1/4*": [41, 41, 73, 112, 112, 114, 137, 137, 142], "ζ = 3/8*": [55, 55, 89, 116, 116, 118, 131, 131, 143], "ζ = 1/2": [60, 60, 91, 119, 119, 123, 127, 127, 143]}}, "density_of_states": {"bin_width_cm-1": 10, "percent_of_modes": [0, 0, 1, 1, 3, 8, 10, 2, 8, 10, 11, 9, 7, 9, 15, 6]}, "mean_frequency_cm-1": 105, "mean_frequency_by_element_cm-1": {"Th": 108, "Pt": 84, "Sn": 122}, "debye_temperature_of_the_mean_frequency_K": 201, "widest_gap_cm-1": 0, "zero_point_energy_meV_per_atom": 19.5, "vibrational_free_energy_meV_per_atom": {"50 K": 18, "100 K": 11, "200 K": -17, "298 K": -57, "600 K": -224, "1000 K": -506}, "vibrational_entropy_J_per_K_mol_atoms": {"50 K": 7.0, "100 K": 18.8, "200 K": 34.3, "298 K": 43.9, "600 K": 61.2, "1000 K": 73.9}, "isochoric_heat_capacity_J_per_K_mol_atoms": {"50 K": 12.7, "100 K": 20.5, "200 K": 23.7, "298 K": 24.4, "600 K": 24.8, "1000 K": 24.9}, "isochoric_specific_heat_at_298_K_J_per_g_K": 0.134, "mean_on_site_force_constant_N_per_m": {"Th": 177, "Pt": 88, "Sn": 110}, "rms_displacement_along_one_axis_at_298_K_Å": {"Th": 0.071, "Pt": 0.089, "Sn": 0.078}, "rms_displacement_along_one_axis_at_0_K_Å": {"Th": 0.028, "Pt": 0.034, "Sn": 0.036}}, "ground_state": {"method": "r²SCAN", "program": "dft", "energy_above_hull_meV_per_atom": 0, "magnetic_order": "none"}, "notes_on_the_results": {"notes": ["The zone's boundary is listed only where a wave doubles the cell. The softest mode there has 68% of its kinetic energy on Pt and 29% on Th, and moves the atoms mostly across the wavevector. Pt moves furthest.", "The spectrum has no gap wider than 6 cm⁻¹."]}, "run_times": {"this_property": ["r²SCAN single point, 3 runs (3 atoms, 864 k-points): 10 to 33 s each on 4 vCPUs (AMD EPYC), summing to 75 s.", "r²SCAN single point, 12 runs: from 16 s (6 atoms, 432 k-points) to 42 s (12 atoms, 216 k-points) on 16 vCPUs (AMD EPYC), summing to 5.9 min.", "r²SCAN DFPT permittivity and Born charges with their ground state (3 atoms, 7×7×7 k-mesh, 12×12×12 k-mesh for the density and further k-points of its own for the field's response): 35 s on 4 vCPUs (AMD EPYC).", "phonopy, phonon spectrum and thermal properties from given force constants (3 atoms): 2 s on 4 vCPUs (AMD EPYC).", "phonopy, phonon density of states from given force constants (3 atoms): 1 s on 4 vCPUs (AMD EPYC).", "phonopy, phonon dispersion from given force constants (3 atoms): 2 s on 4 vCPUs (AMD EPYC).", "Together these used 1.7 vCPU-hours."]}}